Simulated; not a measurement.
{"formula": "LaAlO3", "space_group": "R-3c", "property": "a dopant's or impurity's charge states, levels and formation energy", "of": {"defect": "Ba on La's site"}, "series": ["Guests on La's site in LaAlO3 (R-3c)", "Ba on La's site in different crystals"], "results": {"r²SCAN": {"method": {"name": "r²SCAN supercell at one k-point, searched from several starting structures in PBEsol, corrected for its size, and set against HSE06's band edges", "program": "VASP 6.6.1 for the supercells and the alignment of the band edges, and our DFT code for the host's permittivities, gap in HSE06 and competing phases, with our own scripts for the search, the relaxations and the size correction", "known_error": "As it's run here, 23 levels of single acceptors were 0.20 eV from measured ones on average, or 48% of their mean depth, and mostly too deep. It gave no value for 1 more, which may be the harder ones. The tests of the method as it's run here weren't blind: the calculation, and our rules for which values count, were refined after results on those cases had been seen, though nothing was fitted to them. With earlier builds and no larger supercell, a blind test missed our pass mark on 15 acceptors, whose depths were 0.20 eV from measured ones on average (75% of the mean depth), and mostly too large. Localised holes have come out as much as 0.8 eV too deep, which for Zn in Ga₂O₃ was 108% of the measured depth. Formation energies were checked only for 8 interstitial 3d metals in Si, and were 0.43 eV (16%) from measured ones on average, and mostly too low.", "formation_energies": "They are VASP's, all lowered by 0.05 eV, which is our DFT code's difference from it on single points at a charge of −1, each with its own elements. That is because VASP's PAW files here are lighter."}, "values": {"host_band_gap_in_HSE06_eV": 5.32, "stable_charges": [0, -1], "further_charges_may_be_stable": true, "transition_levels": [{"charges": "0/-1", "rests_on": "the carrier's orbital in the distorted cell without it, which avoids self-interaction", "above_valence_band_eV": 0.67, "below_conduction_band_eV": 4.65, "kind": "hole localised at the defect"}], "formation_energy_with_fermi_level_at_valence_band_top_eV": {"+1": 1.82, "0": 1.66, "-1": 2.33}, "formation_energy_with_fermi_level_in_mid_gap_eV": -0.33, "growth_for_these_energies": {"favours_the_defect": "most", "chemical_potentials_from_elements_at_0_K_eV": {"Ba": -4.69, "La": -7.67}, "in_equilibrium_with": ["O₂ gas at 1000 K and 1 bar", "solid BaAl₂O₄ from the Materials Project", "solid BaLaAlO₄ from the Materials Project"]}, "unpaired_electrons": {"0": 1, "-1": 0}, "capture_of_a_carrier": {"charge_before": 0, "captures": "electron", "zero_phonon_line_eV": 4.65, "relaxation_energy_eV": 0.82, "mean_phonon_energy_meV": 61, "huang_rhys_factor": 13.4, "classical_barrier_to_nonradiative_capture_eV": 4.48, "emission_peak_if_radiative_eV": 3.83, "emission_width_at_300_K_eV": 0.58}}, "bader_charges": {"method": "Bader's partition of r²SCAN's density in our DFT code, on VASP's structures and spins, in units of e. They are usually much smaller than formal charges.", "by_the_cell's_charge": {"−1": {"guest": 1.53, "atom_that_it_replaces": 2.15, "nearest_neighbours": [{"element": "O", "count": 12, "mean_charge": -1.59, "in_the_perfect_crystal": -1.58}]}}}, "second_code": {"method": "Our DFT code repeated the stable states in r²SCAN as single points on VASP's structures and spins, with its own PAW files and its own energies of the elements. It then searched each for a lower electronic state, with the spin free and the atoms held. The structures, the band edges, any change in a larger supercell and any hydrogen-like estimate are taken from the first calculation, so those aren't checked. For a localised carrier only the closed shell at its structure was repeated, since its energy is taken from that.", "levels_above_valence_band": {"(0/−1)": {"VASP_eV": 0.67, "dft_eV": 0.66, "difference_as_percent_of_the_gap": -0.2}}, "formation_energy_from_the_elements_in_mid_gap": {"VASP_eV": 2.7, "dft_eV": 2.65, "difference_as_percent": -1.9}, "search_by_charge": {"−1": "It found no state more than 0.05 eV lower."}}}, "HSE06": {"method": {"name": "HSE06 supercell at one k-point, with the atoms relaxed from where r²SCAN left them after a search in PBEsol, and corrected for its size", "program": "Our DFT code, after the semilocal runs in VASP 6.6.1, with our own scripts for the search, the relaxations and the size correction", "known_error": "As it's run here, 22 levels of single acceptors were 0.12 eV from measured ones on average, or 29% of their mean depth. It gave no value for 2 more, which may be the harder ones. The tests of the method as it's run here weren't blind: the calculation, and our rules for which values count, were refined after results on those cases had been seen, though nothing was fitted to them. It usually binds a localised hole less deeply than the study in r²SCAN does."}, "values": {"host_band_gap_eV": 5.48, "stable_charges": null, "transition_levels": [{"charges": "+1/-1", "above_valence_band_eV": null, "below_conduction_band_eV": null}]}}, "DD-RSH-CAM": {"method": {"name": "DD-RSH-CAM supercell at one k-point, with the atoms relaxed from where r²SCAN left them after a search in PBEsol, and corrected for its size", "program": "Our DFT code, after the semilocal runs in VASP 6.6.1, with our own scripts for the search, the relaxations and the size correction", "known_error": "As it's run here, 20 levels of single acceptors were 0.53 eV from measured ones on average, or 122% of their mean depth, and mostly too deep. We count that as a miss. It gave no value for 4 more, which may be the harder ones. The tests of the method as it's run here weren't blind: the calculation, and our rules for which values count, were refined after results on those cases had been seen, though nothing was fitted to them. Localised holes have come out over 1 eV too deep, which for Li in MgO is over 150% of the measured depth."}, "values": {"host_band_gap_eV": 6.42, "stable_charges": [1, -1], "further_charges_may_be_stable": true, "transition_levels": [{"charges": "+1/-1", "above_valence_band_eV": 1.16, "below_conduction_band_eV": 5.25}]}}}, "formation_energy_from_the_elements_in_mid_gap": {"about": "The guest comes from its element at 0 K, and any atom that it replaces returns to its own, so no compound limits their chemical potentials. The Fermi level is in the middle of HSE06's gap, and each method has its own lowest charge there. The elements have r²SCAN's structures and magnetic orders in each method, but for weak moments and moves worth under 0.05 eV, and any change that r²SCAN found in a larger supercell is added in each. Unless it's noted otherwise, the r²SCAN and rev-vdW-DF2 values are VASP's, shifted by our DFT code's difference from it on single points in r²SCAN. The HSE06 value comes from the same code and supercells as its levels, with no dispersion forces. The rev-vdW-DF2 value comes from single points in VASP on r²SCAN's structures and spins, at each charge within 0.5 eV of the lowest in r²SCAN. HSE06's and rev-vdW-DF2's formation energies haven't been checked against measurements. HSE06's value rests on elemental La, and a hybrid is poorly suited to a metal with partly filled d bands.", "r²SCAN": {"program": "VASP, shifted towards our DFT code", "charge": -1, "energy_eV": 2.65}, "HSE06": {"program": "our DFT code", "charge": -1, "energy_eV": 2.65, "by_charge_with_fermi_level_at_valence_band_top_eV": {"−1": 5.38}}, "rev-vdW-DF2": {"program": "VASP, shifted towards our DFT code", "charge": -1, "energy_eV": 2.31}, "agreement": {"on_the_sign": "they agree", "spread_eV": 0.34, "spread_as_percent_of_the_mean_size": 13}}, "explaining_quantities": {"about": "These are for the first supercell, and the charges that came out stable, except those whose energy is only an estimate. Each functional relaxes from the last one's structure, and stops once it's predicted to gain under 8 meV more (16 in r²SCAN, after its first step), so distances may be a few hundredths of an Å off its own minimum, or still the last one's. One k-point can split bonds that should be equal, by as much as 6% for a soft centre in a narrow gap, and so a splitting of that size doesn't show a real distortion. A guest's move off its site may be false too. Orbitals are Kohn–Sham ones at the supercell's one k-point, which misses the band edges, and count from that functional's own valence-band top with no correction for the cell's charge, so they aren't transition levels. The nearest atoms needn't all be bonded.", "host_band_edges_on_r²SCAN's_structure_with_the_mean_potentials_aligned": {"r²SCAN": {"valence_band_top_eV": 0.0, "conduction_band_bottom_eV": 4.39}, "HSE06": {"valence_band_top_eV": -0.78, "conduction_band_bottom_eV": 4.54}}, "host_static_permittivity_in_r²SCAN_principal_values": [26.1, 26.1, 29.2], "r²SCAN": {"moments_and_shares": "within VASP's atomic spheres", "nearest_atoms_of_the_replaced_atom_Å": {"O": [2.52, 2.52, 2.52, 2.68, 2.68, 2.68, 2.68, 2.68, 2.68, 2.84, 2.85, 2.85]}, "by_charge": {"0": {"nearest_atoms_Å": {"O": [2.65, 2.66, 2.68, 2.71, 2.72, 2.74, 2.76, 2.79, 2.8, 2.81, 2.82, 2.85]}, "guest_off_its_site_Å": 0.03, "largest_move_of_a_host_atom_Å": 0.29, "percent_of_the_trapped_carrier_on_the_guest": 2}, "-1": {"nearest_atoms_Å": {"O": [2.63, 2.64, 2.67, 2.71, 2.73, 2.74, 2.77, 2.79, 2.79, 2.82, 2.87, 2.87]}, "guest_off_its_site_Å": 0.0, "largest_move_of_a_host_atom_Å": 0.27, "the_cell's_moment_μB": 0, "highest_filled_orbital": {"eV": -0.04, "percent_on_the_guest": 1}, "lowest_empty_orbital": {"eV": 4.73, "percent_on_the_guest": 1}}}}, "HSE06": {"moments_and_shares": "Hirshfeld's and Voronoi's, in our DFT code", "nearest_atoms_of_the_replaced_atom_Å": {"O": [2.49, 2.49, 2.5, 2.68, 2.68, 2.86, 2.88, 2.88]}, "by_charge": {"+1": {"is_settled": false, "nearest_atoms_Å": {"O": [2.7, 2.71, 2.72, 2.73, 2.74, 2.78, 2.8, 2.82, 2.82, 2.83, 2.83]}, "guest_off_its_site_Å": 0.03, "largest_move_of_a_host_atom_Å": 0.83, "the_cell's_moment_μB": 0, "highest_filled_orbital": {"eV": -0.09, "percent_on_the_guest": 0}, "lowest_empty_orbital": {"eV": 4.79, "percent_on_the_guest": 2}}, "-1": {"is_settled": false, "nearest_atoms_Å": {"O": [2.63, 2.64, 2.66, 2.71, 2.73, 2.75, 2.76, 2.8, 2.8, 2.83, 2.88, 2.88]}, "guest_off_its_site_Å": 0.01, "largest_move_of_a_host_atom_Å": 0.29, "the_cell's_moment_μB": 0, "highest_filled_orbital": {"eV": -0.04, "percent_on_the_guest": 1}, "lowest_empty_orbital": {"eV": 5.82, "percent_on_the_guest": 1}}}}, "DD-RSH-CAM": {"moments_and_shares": "Hirshfeld's and Voronoi's, in our DFT code", "nearest_atoms_of_the_replaced_atom_Å": {"O": [2.5, 2.51, 2.51, 2.68, 2.68, 2.68, 2.86, 2.86, 2.87]}, "by_charge": {"+1": {"nearest_atoms_Å": {"O": [2.7, 2.7, 2.72, 2.73, 2.75, 2.75, 2.79, 2.81, 2.81, 2.82, 2.83, 2.83]}, "guest_off_its_site_Å": 0.03, "largest_move_of_a_host_atom_Å": 0.84, "the_cell's_moment_μB": 0, "highest_filled_orbital": {"eV": -0.09, "percent_on_the_guest": 0}, "lowest_empty_orbital": {"eV": 6.33, "percent_on_the_guest": 3}}, "-1": {"nearest_atoms_Å": {"O": [2.63, 2.65, 2.67, 2.72, 2.74, 2.75, 2.77, 2.8, 2.8, 2.83, 2.87, 2.88]}, "guest_off_its_site_Å": 0.0, "largest_move_of_a_host_atom_Å": 0.29, "the_cell's_moment_μB": 0, "highest_filled_orbital": {"eV": -0.05, "percent_on_the_guest": 1}, "lowest_empty_orbital": {"eV": 6.85, "percent_on_the_guest": 2}}}}}, "structure": {"host": {"relaxed_in": "r²SCAN", "relaxed_by": "our DFT code", "cell": {"a": 5.369, "c": 13.111}, "sites": [["La", "6a", 0, 0, 0.25], ["Al", "6b", 0, 0, 0], ["O", "18e", 0.47, 0, 0.25]], "starting_structure": "a measured one from the Crystallography Open Database"}, "defect_in_r²SCAN": {"supercell_vectors_Å": [[-5.369, 3.1, 8.74], [-5.369, -3.1, -8.74], [0.0, -6.199, 8.74]], "the_16_nearest_atoms_from_the_guest_by_charge_Å": {"0": [["O", -1.28, -0.81, -2.17], ["O", -1.35, 0.8, 2.15], ["O", 2.68, -0.03, 0.03], ["O", 0.09, -1.58, 2.2], ["O", 1.3, 2.39, 0.07], ["O", 1.27, -2.43, -0.15], ["O", -1.47, 2.33, -0.15], ["O", 0.1, 1.6, -2.28], ["O", -1.48, -2.38, 0.07], ["O", 1.4, 0.82, 2.3], ["O", -2.82, -0.03, -0.01], ["O", 1.45, -0.76, -2.33], ["Al", -0.03, -0.01, 3.26], ["Al", 2.67, 1.55, 1.08], ["Al", -0.02, -3.11, 1.08], ["Al", 2.68, -1.55, -1.11]], "-1": [["O", -1.34, -0.73, -2.15], ["O", 2.64, -0.04, 0.05], ["O", -1.32, 0.8, 2.17], ["O", 0.14, -1.57, 2.21], ["O", 1.3, 2.4, 0.09], ["O", -1.46, 2.31, -0.14], ["O", -1.44, -2.36, 0.09], ["O", 1.3, -2.46, -0.13], ["O", 0.14, 1.61, -2.27], ["O", 1.42, -0.79, -2.3], ["O", -2.86, -0.03, 0.04], ["O", 1.42, 0.85, 2.34], ["Al", -0.01, 0.0, 3.28], ["Al", -0.01, 0.0, -3.28], ["Al", 2.69, 1.55, 1.09], ["Al", 2.69, -1.55, -1.09]]}}}, "notes": {"on all the methods": ["Charges from +1 to −1 were calculated, in a supercell of 80 atoms whose images lie 10.7 Å apart. There, at one mean-value k-point, away from Γ, VASP relaxed 30 defect structures with PBEsol, and then, with r²SCAN, the best at each charge that the defect held. A relaxation stops, often at its first step in the second functional, once it is predicted to gain under 4 meV more in the first or 8 meV in the second (16 after its first step), and that gain is counted. One that runs out of steps may have up to 50 meV left. The size correction (after Kumagai and Oba) uses a static permittivity of 26 to 29 by axis. Of the structures in PBEsol, 4 began from random distortions, at a charge of −1. Where PBEsol left other forms near the best there, the lowest few were relaxed in r²SCAN too. Last, at +1, eleven in PBEsol began with two of the host's O atoms joined, which led to a lower state at a charge of +1. That stage, with its finds carried to nearby charges, lowered the first supercell's own state by 0.45 eV at +1.", "With r²SCAN, VASP also ran the states that are stable or nearly so in a larger supercell, of 200 atoms whose images lie 14.2 Å apart, but not every run there finished and came to rest. So they all keep the first cell's energies.", "Much of the conduction-band bottom lies on La, whose 4f levels r²SCAN misplaces, so the defect's levels are less sure than usual.", "Only the nearest neighbours are listed, so longer bonds may be left out.", "Every value leaves out spin–orbit coupling, which in r²SCAN hardly changes the host's gap.", "The host was relaxed with its symmetry kept. On a coarser k-mesh that both codes took, VASP's gap with the supercell's PAW files differs from our DFT code's in HSE06 by +0.005 eV (+0.1%), and in DD-RSH-CAM by +0.012 eV (+0.2%).", "DD-RSH-CAM's share of exact exchange comes from the electronic permittivity in r²SCAN, and wasn't made self-consistent. Fitted to the screening in the random-phase approximation on r²SCAN's bands, its inverse range is 1.53 Å⁻¹.", "The search can still miss a lower structure. In 91 settled defects of a random sample, twelve further random starting structures at each charge that they held lowered the least energy at some Fermi level by over 0.1 eV in 11, in r²SCAN's first supercell. The median of those falls was 0.4 eV (17% of the gap), and the largest 1.9 eV. Counting unstable charges too, 27 of 424 states fell by over 0.1 eV. This record's values include no such further random structures.", "At a charge of +1, the search's last stage replaced its earlier state, for a gain of under 0.5 eV. That earlier state could still be the lower in a larger supercell or a hybrid.", "To scale any error here, 0.1 eV is 1.9% of this crystal's gap in HSE06. The tests and other runs of ours that the methods' notes cite mostly used earlier builds of the programs."], "on r²SCAN": ["Aligned by the mean electrostatic potential, HSE06's valence-band top lies 0.78 eV below r²SCAN's, and its conduction-band bottom 0.14 eV above r²SCAN's, whose gap is 4.39 eV with the supercell's settings. Unless it is said below, a deep level stays put while those edges move, so its depth changes by that edge's shift.", "At the level (0/−1) the hole is localised on a pair of O that were 2.64 Å apart. Its energy is taken from the orbital that it empties, in the distorted cell with that orbital filled, since r²SCAN would spread it out, and moves with the valence-band top from r²SCAN to HSE06. It isn't known whether the defect can turn positive, since no starting structure put a second hole into the first one's distortion.", "At a charge of −1, it has 12 O at 2.63 to 2.87 Å, where La had 12 O at 2.52 to 2.85 Å. At a charge of 0 the defect has the localised hole. It is shared by two O, which close from 2.64 to 2.51 Å and hold 41% and 24% of its orbital.", "At a charge of 0 the defect can capture an electron from the conduction-band bottom, which frees 4.65 eV. The atoms then move, by 2.1 amu^½ Å in mass-weighted distance, and give 0.82 eV to phonons, so the emission peaks at 3.83 eV. Of that relaxation, 0.37 eV is the correction for the cell's size, mostly for the ions' polarisation beyond it. The motion and its forces are only those within the cell. By the forces that set off that motion, the phonons' mean energy is 61 meV, and so the Huang–Rhys factor is 13. That makes the band 0.53 eV wide at half its height in the cold, and 0.58 eV at 300 K. The two states' parabolas cross 4.5 eV up, which is the classical barrier to capture without light. Any error in HSE06's gap passes into these energies. Stiff modes rule the phonons' mean energy, so the Huang–Rhys factor is a lower bound. In our tests of an earlier version of this method in GaN, emission peaks were 0.15 to 0.9 eV too low, or 4 to 26% of its gap.", "By this method a hole also traps itself in the perfect crystal, by 0.36 eV, so no more than the rest of its depth binds it to the defect.", "O₂ is taken as no richer than at 1000 K and 1 bar, and all else is at 0 K. With the Fermi level less than 2.99 eV below the conduction-band bottom its energy is below zero, so it would form until it had pushed the Fermi level back.", "HSE06 often makes so wide a gap too narrow, by a few tenths of an eV or, in the widest, by over 2 eV, so levels may lie further from one edge or both than is given, and one just inside the true gap may be missed. The edges' error also passes into the formation energies of charged states, and of those with a shallow or localised carrier.", "The chemical potentials rest on energies at 0 K in r²SCAN, by our DFT code, of the elements, the host and any competing phases, each relaxed within its symmetry and searched for lower magnetic states in small cells. Those phases were picked from lists of known and predicted crystals by earlier calculations and learned potentials' estimates, so one may have been missed. Unmeasured cells that seem to be only the host with a little of the guest weren't counted."], "on HSE06": ["Our DFT code then relaxed the perfect cell and three of the defect's structures in HSE06, on the same lattice. The perfect cell's atoms moved by up to 0.03 Å, which gained 0.03 eV, and the defect's structures were given the same moves beforehand. The valence-band top and the gap of 5.48 eV are HSE06's by our DFT code for the crystal's own cell, whose atoms were relaxed likewise, but on a k-mesh and with its symmetry kept. That widened the gap by 0.16 eV.", "At each structure's end our DFT code searched for a lower electronic state, with the net spin free. The atoms were held in that search, so it can miss a state that is lower only once they have moved. For the states that count it found none more than 0.03 eV lower.", "As the Fermi level rises through the gap, the defect's charge seems to go from +1 to −1. (+1/−1) isn't settled: at a charge of 0, the study in r²SCAN, with self-interaction taken out, traps its hole, and the hybrid binds it less than that study does, and by under 0.6 eV if at all, starting from a structure from that study. Whatever that state's energy, the charges +1 and −1 cross 0.38 eV above the valence-band top and 5.10 eV below the conduction-band bottom, so the acceptor level is at least that deep. The charge of +1 may not be stable at all, since the state at a charge of 0 may lie lower.", "Counting from the valence-band top, the study from r²SCAN's energies, in HSE06's gap of 5.32 eV on r²SCAN's structure, has (0/−1) at 0.67 eV. That study's energy at a charge of 0 isn't plain r²SCAN's, whose self-interaction tends to spread a carrier. The trapped hole's energy is taken from its orbital, as calculated in the same structure without that carrier.", "At a charge of −1, it has 12 O at 2.63 to 2.88 Å, where La had 12 O at 2.49 to 2.87 Å.", "The defect's own relaxation in HSE06 gained 0.07 eV at +1 and 0.02 eV at −1. With self-interaction taken out, the study in r²SCAN traps a hole 0.67 eV from the valence-band top, at a charge of 0. Methods can differ by half an eV or more on such a carrier, even on one structure.", "These further numbers aren't settled. A state at a charge of 0 isn't counted, since a carrier is bound less than in r²SCAN with its self-interaction taken out. If it is counted, then by HSE06's own states, at +1, 0 and −1, the metastable (0/−1) lies 0.32 eV above the valence-band top. The energy of so spread a hole depends on the cell. At its one k-point, the perfect crystal's highest filled level lies 0.08 eV below the valence-band top, and the hole gains up to 0.15 eV by exchange with itself.", "No starting structure put a second hole into the first one's distortion, so a state with two may lie lower than any here, which would deepen its level or add one.", "HSE06 often makes so wide a gap too narrow, by a few tenths of an eV or, in the widest, by over 2 eV, so levels may lie further from one edge or both than is given, and one just inside the true gap may be missed.", "This Ba has no valence electron left to give once the defect's charge is −1, so at +1 the further holes are on the host's atoms."], "on DD-RSH-CAM": ["Our DFT code then relaxed the perfect cell and three of the defect's structures in DD-RSH-CAM, on the same lattice. The perfect cell's atoms moved by up to 0.02 Å, which gained 0.02 eV, and the defect's structures were given the same moves beforehand. The valence-band top and the gap of 6.42 eV are DD-RSH-CAM's by our DFT code for the crystal's own cell, whose atoms were relaxed likewise, but on a k-mesh and with its symmetry kept. That widened the gap by 0.10 eV. DD-RSH-CAM's share of exact exchange falls from 100% at short range to 23% at long range, which is the inverse of the crystal's electronic permittivity, and is half way between at 0.3 Å.", "At each structure's end our DFT code searched for a lower electronic state, with the net spin free. The atoms were held in that search, so it can miss a state that is lower only once they have moved. For the states that count it found none more than 0.03 eV lower.", "As the Fermi level rises through the gap, the defect's charge goes from +1 to −1. (+1/−1) lies 1.16 eV above the valence-band top and 5.25 eV below the conduction-band bottom. It takes more than one electron at once, but there the charge 0 lies 0.08 eV higher, so near that a negative U isn't shown.", "Counting from the valence-band top, the study from r²SCAN's energies, in HSE06's gap of 5.3 eV, has (0/−1) at 0.67 eV. That puts (0/−1) 4.65 eV below HSE06's conduction-band bottom. That study's energy at a charge of 0 isn't plain r²SCAN's, whose self-interaction tends to spread a carrier. The trapped hole's energy is taken from its orbital, as calculated in the same structure without that carrier.", "At a charge of −1, it has 12 O at 2.63 to 2.88 Å, where La had 12 O at 2.51 to 2.86 Å. At a charge of +1, it has 12 O at 2.70 to 2.83 Å and 6 Al at 3.27 to 3.30 Å, where La had 12 O at 2.51 to 2.86 Å and 6 Al at 3.28 Å, and one O atom has moved 0.8 Å towards the defect's site, and two O have formed a bond of 1.47 Å.", "The defect's own relaxation in DD-RSH-CAM gained 0.10 eV at +1, 0.11 eV at 0 and 0.01 eV at −1. With self-interaction taken out, the study in r²SCAN traps a hole 0.67 eV from the valence-band top, at a charge of 0. Methods can differ by half an eV or more on such a carrier, even on one structure.", "The following capture's numbers are only for information, and aren't settled, since one of its two states isn't counted as stable. At a charge of 0 the defect can capture an electron from the conduction-band bottom, which frees 5.34 eV. The atoms then move, by 2.4 amu^½ Å in mass-weighted distance, and give 1.19 eV to phonons, so the emission peaks at 4.14 eV. Of that relaxation, 0.38 eV is the correction for the cell's size, mostly for the ions' polarisation beyond it. The motion and its forces are only those within the cell. By the forces that set off that motion, the phonons' mean energy is 64 meV, and so the Huang–Rhys factor is 19. That makes the band 0.65 eV wide at half its height in the cold, and 0.71 eV at 300 K. The two states' parabolas cross 3.6 eV up, which is the classical barrier to capture without light. Any error in DD-RSH-CAM's gap passes into these energies. This capture is at the level (0/−1), 1.08 eV above the valence-band top and 5.34 eV below the conduction-band bottom. That isn't among the levels above, since the state at a charge of 0 misses being stable by 0.08 eV where it comes nearest. In that state, with one unpaired electron and 72% of the atoms' spin on one O, it has 12 O at 2.60 to 2.87 Å, where La had 12 O at 2.51 to 2.86 Å.", "No starting structure put a second hole into the first one's distortion, so a state with two may lie lower than any here, which would deepen its level or add one.", "In our tests on oxides of Zn, Cd or main-group metals, DD-RSH-CAM's gap was usually wider than the measured one, in nine of them by 0.7 eV on average. So this gap may be too wide, and levels may lie nearer one edge or both than is given.", "This Ba has no valence electron left to give once the defect's charge is −1, so at +1 the further holes are on the host's atoms."]}, "run_times": ["HSE06 single point, with a search for lower states, in our DFT code (80 atoms): 240 s on 8 vCPUs (AMD EPYC).", "HSE06 relaxation, with a search for lower states, in our DFT code, 4 runs (80 atoms): 300 to 1,151 s each on 8 vCPUs (AMD EPYC, Intel Xeon).", "HSE06 band edges of the host in our DFT code (10 atoms): 9 s on 16 vCPUs (AMD EPYC).", "HSE06 relaxation of the host's own cell in our DFT code (10 atoms): 35 s on 8 vCPUs (Intel Xeon).", "HSE06 band edges of the host in our DFT code (10 atoms): 36 s on 8 vCPUs (Intel Xeon).", "DD-RSH-CAM single point, with a search for lower states, in our DFT code, 2 runs (80 atoms): 149 to 349 s each on 8 vCPUs (AMD EPYC).", "DD-RSH-CAM relaxation, with a search for lower states, in our DFT code, 4 runs (80 atoms): 354 to 2,713 s each on 8 vCPUs (AMD EPYC, Intel Xeon).", "DD-RSH-CAM band edges of the host in our DFT code (10 atoms): 19 s on 16 vCPUs (AMD EPYC).", "DD-RSH-CAM relaxation of the host's own cell in our DFT code (10 atoms): 54 s on 8 vCPUs (Intel Xeon).", "DD-RSH-CAM band edges of the host in our DFT code (10 atoms): 38 s on 8 vCPUs (AMD EPYC).", "HSE06 single point of a reference in our DFT code, 2 runs (1 to 4 atoms): 19 to 67 s each on 8 vCPUs (AMD EPYC).", "r²SCAN single point, with a search for lower states, in our DFT code, 3 runs (80 atoms): 42 to 65 s each on 8 vCPUs (AMD EPYC, Intel Xeon).", "r²SCAN single point of a reference in our DFT code, 2 runs (1 to 4 atoms): 2 to 5 s each on 8 vCPUs (AMD EPYC)."]}